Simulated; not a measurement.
{"formula": "Ba2Pd4PtSn3", "space_group": "P-4m2", "property": "Bader charges", "method": {"name": "r²SCAN, with Bader's analysis of the density", "program": "our DFT code", "known_error": "In our tests on over 100 crystals, our DFT code's and VASP's mean charges of an element differed by 0.01 e in the median, and by about 0.3 e at most, in perchlorates, where our DFT code's match a calculation with all the electrons."}, "notes": ["Sites are numbered by element in the order of the structure's list, and are given only where an element's atoms differ by 0.05 e or more.", "A Bader charge is not an oxidation state: in a salt it's usually smaller, and in an alloy it also counts how the atoms share the space.", "Our own script averages the atoms' charges, and gives any maximum of the density on a bond between two like atoms of a non-metal or metalloid to those atoms.", "Electrons between the atoms, as in an electride, count as an atom's unless the density has a maximum there.", "The values leave out spin–orbit coupling."], "values": {"mean_charges_e": {"Ba": 1.29, "Pd": -0.66, "Pt": -0.74, "Sn": 0.27}, "charges_of_unlike_sites_e": {"Pd1": -0.7, "Pd2": -0.69, "Pd3": -0.63, "Sn1": 0.33, "Sn2": 0.24}, "mean_basin_volumes_Å3": {"Ba": 25.5, "Pd": 22.7, "Pt": 24.8, "Sn": 23.1}}, "structure": {"cell": {"a": 4.624, "c": 11.029}, "sites": [["Ba", "2g", 0, 0.5, 0.2603], ["Pd", "1a", 0, 0, 0], ["Pd", "1b", 0.5, 0.5, 0], ["Pd", "2g", 0, 0.5, 0.634], ["Pt", "1c", 0.5, 0.5, 0.5], ["Sn", "1d", 0, 0, 0.5], ["Sn", "2g", 0, 0.5, 0.879]], "relaxed_in": "r²SCAN", "starting_structure": "a calculated one from the Alexandria database"}, "ground_state": {"method": "r²SCAN", "program": "our DFT code", "energy_above_hull_meV_per_atom": 96, "magnetic_order": "none"}, "run_times": {"this_property": ["Our DFT code, r²SCAN single point with Bader charges (10 atoms, 384 k-points): 97 s on 4 vCPUs (Intel Xeon)."]}}